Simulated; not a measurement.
{"subject": "A step of wet etching: the Sc–O bond of Sc(OH)₂(H₂O)–OSc(OH)₂(H₂O), attacked in water by HF with H₃O⁺, with 3 further water molecules", "context": "The cluster is a free molecule that stands for one site of Sc₂O₃, with no lattice to hold it. A metal starts with at most four neighbours here, fewer than it has in many solids, and so may react far more easily than its film. Its levels include its uptake of water, which is taken to be fast, so they aren't like for like with a nonmetal's. It can take up only the case's own few waters, which it shares with any second metal, so it may still have too few. The etchant is met in acidified HF. Clusters and etchants are crossed systematically, so this needn't be a workable etch, and one step's rate isn't a film's etch rate.", "cluster_smiles": "[OH][Sc]([OH])(<-[OH2])[O:2][Sc:1]([OH])([OH])<-[OH2]", "etchant_smiles": "[FH:3].[OH3+]", "numbered_atoms": "1 is the centre, 2 leaves it, and 3 or an atom like it attacks. Protons on N, O, S and halogens are free to move, so the names are of the starting forms.", "total_charge": 1, "method": {"search": "A learned potential (OrbMol-v2), with a correction for the solvent that we fitted to DFT, searched at random for the complexes, intermediates and saddles, with protons passing directly or by way of the other molecules. It kept only paths on which the named etchant breaks the named bond, though a water may bind the centre too, and which leave the cluster's other bonds whole. So an attack by another of the molecules, on another bond or on a capping group may be faster. It also left out structures with a further bridge to a metal, which can be much lower. Most of that search ran on a quicker network that we taught to copy the potential, which then refined the lowest. A second search tried more of the waters on each metal, and other ways of sharing them and their protons, at the minima and saddles of the likelier paths, and a third did so again at those that then seemed to decide the barrier. DFT converged those that seemed clearly lower, and ωB97M-V chose among them. B3LYP-D4 binds each of a metal's ligands about 10 kJ/mol more weakly than ωB97M-V. That, and its liking for H₃O⁺, were then allowed for in choosing those forms, the paths and the side wells. All structures are closed shells, so no path by way of radicals, or of the solid's own electrons and holes, was searched.", "structures_and_vibrations": "B3LYP-D4 in PySCF, in a C-PCM continuum of water with SMD's radii (but at least 2 Å for metals), then converged the lowest candidates, followed each saddle downhill to both its ends by relaxations in short steps, and gave the vibrations, by differences of its forces. Its basis is def2-SVP on H to F, and def2-TZVP on heavier atoms without the main groups' f functions, with diffuse functions on N, chalcogens and halogens. Every structure, vibration and energy here is from DFT or beyond. ", "energies": "Final energies are single points by PySCF, in the def2-TZVPD basis with density fitting, in SMD's continuum of water at 25 °C, with SMD18's radii for Br and I and at least 2 Å for each metal. Elements past Kr have def2's scalar-relativistic core potentials, and there is no other relativity, no spin–orbit coupling and no counterpoise correction. The second continuum is C-PCM, with 1.2 times the van der Waals radii (1.32 Å for H, and at least 2.4 Å for metals) and no surface tensions. The values in a vacuum are on the same structures. There most ions with two or more negative charges don't bind their last electrons, which only the basis holds in. CCSD(T) is a composite estimate of its basis limit in a vacuum, with ωB97M-V's solvation energy added: Hartree–Fock in quadruple zeta, MP2's correlation extrapolated from triple and quadruple zeta (both by PySCF), and Psi4's DLPNO-CCSD(T) less its local MP2 in triple zeta, with its normal cut-offs, but for a tight one on pairs and looser ones on triples. The bases are jun-cc-pV(n+d)Z for H, B to F and Al to Cl, cc-pwCVnZ for the d block, and aug-cc-pwCVnZ less its highest diffuse shell for the heavier p block, with core potentials from Cu on. The d block's outer cores and the heavier p block's d shells are correlated, and other cores are frozen. On 14 small reactions of ours, the local approximation was 0.014 eV (0.6% of their mean size) from canonical CCSD(T) on average, and at most 0.04 eV (3%), and bound every complex a little too weakly.", "charges_and_bond_orders": "Charges, Wiberg's bond orders (both in intrinsic atomic orbitals) and frontier levels are ωB97M-V's in SMD. Atoms are numbered by their lines in that point's own structure, and angles are in degrees.", "free_energies": "A free energy adds to each method's energy the zero-point and thermal terms of a rigid rotor and harmonic oscillator, with Grimme's free-rotor entropy for soft modes, at 1 mol/L. Each state is the lowest arrangement that was found for it, with no symmetry number or entropy of conformers, so values are for one bond. Changes of conformer and of hydrogen bonds, the moves of protons away from an intermediate's centre or within the reactants' and products' complexes, and a metal's uptake of water are all taken to be fast.", "barriers_and_rates": "The barrier is the largest rise in free energy along the path, from the separate reactants, their complex, or any intermediate that is reached before that rise's top. B3LYP-D4, with estimated thermal terms, judges which minima off the path are so reached. But where such a minimum seemed deep enough to raise the barrier, and its way in lay within about 30 kJ/mol of that top, ωB97M-V at 25 °C settles it for all methods. Every method's barrier is along the path that is lowest by ωB97M-V, which needn't be its own lowest. Rates are Eyring's, with no tunnelling or recrossing. The continuum is that of pure water at 25 °C at every temperature, which is a rough stand-in for a hot or concentrated bath, and its own entropy is counted in the energy. Bringing molecules together costs a gas's entropy here, so a barrier from the separate reactants probably grows too fast with temperature, by roughly 15 kJ/mol in 100 K, and these rates give no reliable activation energy."}, "known_errors": "These calculations missed their check against measurements, in every method. On 31 measured rates of molecules in water, ωB97M-V's barriers are 13 kJ/mol (17%) off on average, which is over a hundredfold in rate. It orders 49 of 53 clearly different pairs of molecules' rates rightly, but its differences are about as far off as the measured ones are large. Against 19 etch rates of Si, Ge and their compounds, each taken as one site's barrier, it's 27 kJ/mol (30%) off, and orders only 16 of 21 clear pairs rightly, so it doesn't predict selectivities. Its 22 activation energies are 30 kJ/mol (51%) too low on average. No molecule tested an oxidation, fluoride's attack on Si, or any bond of Si or Ge but Si–O, and nothing tested HfO₂, ZrO₂, a low-k film or any III–V compound but AlN. For metals, ωB97M-V's barriers are 15 kJ/mol (29%) too low on average for eight exchanges on dissolved Al and Ga. Against nine etch rates of metals' oxides they are 44 (54%) too low, and order only 8 of 14 clear pairs rightly. In our own tests, three new searches in place of the one, with an earlier and less thorough way of following them up, moved 102 barriers by 4 kJ/mol (6%) on average, 13 of them by over 10, and by at most 26. Converging and vibrating the structures again in a triple-zeta basis on every atom moved 21 smaller cases' barriers by 1.2 kJ/mol (1.4%) on average, and by at most 4. The forces leave out the grid's response. Adding it, on a finer grid, moved 34 structures' free energies by 0.3 kJ/mol on average (0.4% of a typical barrier), and by at most 3.", "separate_reactants": {"about": "The zero of every level is the cluster alone at 1 mol/L, and the etchant together with its waters at 1 mol/L, each in the continuum. That leaves out the coming together of HF and H₃O⁺ from a dilute bath, whose free energy is +21 kJ/mol by ωB97M-V at 1 mol/L, from three waters round each. The cluster's form has OH(Sc) and OH(Sc)(Sc) in place of the named form's O(Sc)(Sc) and OH₂(Sc), since none was found that is clearly lower by ωB97M-V. Its metal has taken up no more water there, so the other levels include any that it then binds.", "cluster": {"centre": "Sc6", "centre's_charge": 1.46, "centre's_neighbours": [{"atoms": "Sc6–O5", "group": "OH(Sc), which leaves", "length_ang": 2.069, "bond_order": 0.47, "charge": -0.84, "hydrogen_bonds_accepted": 0}, {"atoms": "Sc6–O7", "group": "OH", "length_ang": 1.958, "bond_order": 0.78, "charge": -0.93, "hydrogen_bonds_accepted": 0, "angle_from_the_leaving_atom": 110}, {"atoms": "Sc6–O8", "group": "OH", "length_ang": 1.951, "bond_order": 0.78, "charge": -0.93, "hydrogen_bonds_accepted": 0, "angle_from_the_leaving_atom": 111}, {"atoms": "Sc6–O9", "group": "OH", "length_ang": 2.017, "bond_order": 0.59, "charge": -0.88, "hydrogen_bonds_accepted": 1, "angle_from_the_leaving_atom": 100}], "highest_filled_eV": -10.714, "lowest_empty_eV": 0.479, "imaginary_modes_counted_as_real_per_cm": ["23i"]}, "etchant_with_its_waters": {"molecules": "HF + H₃O⁺ + 3 H₂O", "highest_filled_eV": -12.274, "imaginary_modes_counted_as_real_per_cm": ["30i"]}}, "mechanism": "binding first: the metal takes a new group, beside its waters or in place of one, and the bond breaks afterwards", "lowest_path_found": [{"point": "the reactants' complex", "molecules": "Sc₂H₁₈O₁₁²⁺ + F⁻", "free_energy_at_25_C_kJ_per_mol": {"ωB97M-V": -173.9, "PBE0-D3(BJ)": -140.9, "r²SCAN-D4": -156.7, "LC-ωPBE-D3(BJ)": -160.8, "ωB97M-V in C-PCM": -208.9}, "energy_without_thermal_terms_by_ωB97M-V_kJ_per_mol": -262.1, "centre": "Sc6", "centre's_charge": 1.37, "centre's_neighbours": [{"atoms": "Sc6–O5", "group": "OH(Sc), which leaves", "length_ang": 2.118, "bond_order": 0.42, "charge": -0.83, "hydrogen_bonds_accepted": 0}, {"atoms": "Sc6–O4", "group": "OH₂", "length_ang": 2.162, "bond_order": 0.38, "charge": -0.74, "hydrogen_bonds_accepted": 0, "angle_from_the_leaving_atom": 83}, {"atoms": "Sc6–O7", "group": "OH₂", "length_ang": 2.23, "bond_order": 0.31, "charge": -0.69, "hydrogen_bonds_accepted": 0, "angle_from_the_leaving_atom": 82}, {"atoms": "Sc6–O8", "group": "OH₂", "length_ang": 2.165, "bond_order": 0.37, "charge": -0.73, "hydrogen_bonds_accepted": 0, "angle_from_the_leaving_atom": 94}, {"atoms": "Sc6–O13", "group": "OH₂", "length_ang": 2.181, "bond_order": 0.35, "charge": -0.73, "hydrogen_bonds_accepted": 0, "angle_from_the_leaving_atom": 82}, {"atoms": "Sc6–O14", "group": "OH", "length_ang": 1.935, "bond_order": 0.88, "charge": -0.86, "hydrogen_bonds_accepted": 0, "angle_from_the_leaving_atom": 170}]}, {"point": "saddle 1", "what": "Between the two ends of its descents, Sc6–F10 forms.", "unstable_mode_per_cm": "92i", "that_mode_mostly_changes": ["Sc6–F10"], "free_energy_at_25_C_kJ_per_mol": {"ωB97M-V": -147.5, "PBE0-D3(BJ)": -120.5, "r²SCAN-D4": -135.1, "LC-ωPBE-D3(BJ)": -134.2, "ωB97M-V in C-PCM": -176.7}, "energy_without_thermal_terms_by_ωB97M-V_kJ_per_mol": -246.8, "centre": "Sc6", "centre's_charge": 1.41, "centre's_neighbours": [{"atoms": "Sc6–O5", "group": "OH(Sc), which leaves", "length_ang": 2.076, "bond_order": 0.48, "charge": -0.82, "hydrogen_bonds_accepted": 0}, {"atoms": "Sc6–O7", "group": "OH", "length_ang": 1.94, "bond_order": 0.85, "charge": -0.89, "hydrogen_bonds_accepted": 0, "angle_from_the_leaving_atom": 110}, {"atoms": "Sc6–O8", "group": "OH₂", "length_ang": 2.242, "bond_order": 0.3, "charge": -0.73, "hydrogen_bonds_accepted": 0, "angle_from_the_leaving_atom": 83}, {"atoms": "Sc6–O9", "group": "OH", "length_ang": 2.004, "bond_order": 0.64, "charge": -0.86, "hydrogen_bonds_accepted": 1, "angle_from_the_leaving_atom": 90}, {"atoms": "Sc6–F10", "group": "F", "length_ang": 2.96, "bond_order": 0.07, "charge": -0.66, "hydrogen_bonds_accepted": 3, "angle_from_the_leaving_atom": 86}, {"atoms": "Sc6–O14", "group": "OH₂", "length_ang": 2.203, "bond_order": 0.32, "charge": -0.74, "hydrogen_bonds_accepted": 0, "angle_from_the_leaving_atom": 142}]}, {"point": "intermediate 1", "what": "an intermediate with the bond whole, and a new group other than water on the metal", "molecules": "Sc₂H₁₆O₁₀F⁺ + H₂O", "free_energy_at_25_C_kJ_per_mol": {"ωB97M-V": -204.8, "PBE0-D3(BJ)": -171.1, "r²SCAN-D4": -188.3, "LC-ωPBE-D3(BJ)": -189.4, "ωB97M-V in C-PCM": -245.3}, "energy_without_thermal_terms_by_ωB97M-V_kJ_per_mol": -303.3, "centre": "Sc6", "centre's_charge": 1.39, "centre's_neighbours": [{"atoms": "Sc6–O5", "group": "OH(Sc), which leaves", "length_ang": 2.133, "bond_order": 0.4, "charge": -0.84, "hydrogen_bonds_accepted": 0}, {"atoms": "Sc6–O7", "group": "OH", "length_ang": 2.069, "bond_order": 0.51, "charge": -0.85, "hydrogen_bonds_accepted": 2, "angle_from_the_leaving_atom": 91}, {"atoms": "Sc6–O9", "group": "OH", "length_ang": 2.034, "bond_order": 0.6, "charge": -0.87, "hydrogen_bonds_accepted": 1, "angle_from_the_leaving_atom": 89}, {"atoms": "Sc6–F10", "group": "F", "length_ang": 1.95, "bond_order": 0.63, "charge": -0.63, "hydrogen_bonds_accepted": 0, "angle_from_the_leaving_atom": 166}, {"atoms": "Sc6–O13", "group": "OH₂", "length_ang": 2.281, "bond_order": 0.27, "charge": -0.71, "hydrogen_bonds_accepted": 0, "angle_from_the_leaving_atom": 85}, {"atoms": "Sc6–O14", "group": "OH₂", "length_ang": 2.311, "bond_order": 0.26, "charge": -0.73, "hydrogen_bonds_accepted": 0, "angle_from_the_leaving_atom": 80}]}, {"point": "saddle 2", "what": "Between the two ends of its descents, Sc6–O5 breaks.", "unstable_mode_per_cm": "96i", "that_mode_mostly_changes": ["O5–Sc6"], "free_energy_at_25_C_kJ_per_mol": {"ωB97M-V": -157.5, "PBE0-D3(BJ)": -119.6, "r²SCAN-D4": -140.9, "LC-ωPBE-D3(BJ)": -140.8, "ωB97M-V in C-PCM": -197.3}, "energy_without_thermal_terms_by_ωB97M-V_kJ_per_mol": -244.1, "centre": "Sc6", "centre's_charge": 1.4, "centre's_neighbours": [{"atoms": "Sc6–O5", "group": "OH(Sc), which leaves", "length_ang": 2.918, "bond_order": 0.1, "charge": -0.84, "hydrogen_bonds_accepted": 1}, {"atoms": "Sc6–O7", "group": "OH₂", "length_ang": 2.204, "bond_order": 0.34, "charge": -0.73, "hydrogen_bonds_accepted": 0, "angle_from_the_leaving_atom": 70}, {"atoms": "Sc6–O8", "group": "OH₂", "length_ang": 2.28, "bond_order": 0.26, "charge": -0.76, "hydrogen_bonds_accepted": 0, "angle_from_the_leaving_atom": 56}, {"atoms": "Sc6–O9", "group": "OH₂", "length_ang": 2.213, "bond_order": 0.31, "charge": -0.75, "hydrogen_bonds_accepted": 0, "angle_from_the_leaving_atom": 83}, {"atoms": "Sc6–F10", "group": "F", "length_ang": 1.945, "bond_order": 0.64, "charge": -0.62, "hydrogen_bonds_accepted": 0, "angle_from_the_leaving_atom": 152}, {"atoms": "Sc6–O11", "group": "OH₂", "length_ang": 2.275, "bond_order": 0.28, "charge": -0.7, "hydrogen_bonds_accepted": 0, "angle_from_the_leaving_atom": 130}, {"atoms": "Sc6–O14", "group": "OH", "length_ang": 1.969, "bond_order": 0.76, "charge": -0.92, "hydrogen_bonds_accepted": 0, "angle_from_the_leaving_atom": 82}]}, {"point": "the products' complex", "molecules": "ScH₁₀O₆⁺ + ScH₈O₅F", "free_energy_at_25_C_kJ_per_mol": {"ωB97M-V": -191.6, "PBE0-D3(BJ)": -157.6, "r²SCAN-D4": -175.0, "LC-ωPBE-D3(BJ)": -177.1, "ωB97M-V in C-PCM": -233.9}, "energy_without_thermal_terms_by_ωB97M-V_kJ_per_mol": -264.5, "centre": "Sc6", "centre's_charge": 1.39, "centre's_neighbours": [{"atoms": "Sc6–O5", "group": "OH₂(Sc), which leaves", "length_ang": 3.979, "bond_order": 0, "charge": -0.75, "hydrogen_bonds_accepted": 0}, {"atoms": "Sc6–O7", "group": "OH", "length_ang": 2.016, "bond_order": 0.63, "charge": -0.86, "hydrogen_bonds_accepted": 1}, {"atoms": "Sc6–O8", "group": "OH", "length_ang": 2.024, "bond_order": 0.61, "charge": -0.86, "hydrogen_bonds_accepted": 1}, {"atoms": "Sc6–O9", "group": "OH₂", "length_ang": 2.292, "bond_order": 0.26, "charge": -0.71, "hydrogen_bonds_accepted": 0}, {"atoms": "Sc6–F10", "group": "F", "length_ang": 1.948, "bond_order": 0.62, "charge": -0.63, "hydrogen_bonds_accepted": 0}, {"atoms": "Sc6–O11", "group": "OH₂", "length_ang": 2.276, "bond_order": 0.27, "charge": -0.71, "hydrogen_bonds_accepted": 0}, {"atoms": "Sc6–O14", "group": "OH₂", "length_ang": 2.201, "bond_order": 0.32, "charge": -0.76, "hydrogen_bonds_accepted": 0}]}], "barrier": {"at_25_C_kJ_per_mol": {"ωB97M-V": 47.4, "PBE0-D3(BJ)": 51.5, "r²SCAN-D4": 47.4, "LC-ωPBE-D3(BJ)": 48.6, "ωB97M-V in C-PCM": 48.0}, "range_over_the_methods_kJ_per_mol": 4.1, "that_range_as_percent_of_ωB97M-V's_barrier": 9, "by_ωB97M-V_it_runs": "from intermediate 1 to saddle 2", "its_parts_by_ωB97M-V_kJ_per_mol": {"energy_in_a_vacuum": 126.9, "the_continuum": -67.7, "zero_point_energy": -8.0, "thermal_enthalpy": 2.8, "minus_T_times_entropy": -6.6}, "the_same_rise_by_the_structures'_B3LYP-D4_kJ_per_mol": 54.7}, "rates": [{"celsius": 25, "barrier_by_ωB97M-V_kJ_per_mol": 47.4, "log10_of_the_rate_per_second_with_1_mol_per_L_of_etchant_with_its_parts_together": {"ωB97M-V": 4.5, "PBE0-D3(BJ)": 3.8, "r²SCAN-D4": 4.5, "LC-ωPBE-D3(BJ)": 4.3, "ωB97M-V in C-PCM": 4.4}}, {"celsius": 80, "barrier_by_ωB97M-V_kJ_per_mol": 46.3, "log10_of_the_rate_per_second_with_1_mol_per_L_of_etchant_with_its_parts_together": {"ωB97M-V": 6.0, "PBE0-D3(BJ)": 5.4, "r²SCAN-D4": 6.0, "LC-ωPBE-D3(BJ)": 5.8, "ωB97M-V in C-PCM": 5.9}}], "another_path": {"mechanism": "binding first: the metal takes a new group, beside its waters or in place of one, and the bond breaks afterwards", "points": ["the reactants' complex", "saddle 1", "intermediate 1", {"point": "saddle 3", "what": "Between the two ends of its descents, H18 moves from O4 to O13 and H24 moves from O13 to O5.", "unstable_mode_per_cm": "741i", "that_mode_mostly_changes": ["O13–H18", "O4–H18"], "free_energy_at_25_C_kJ_per_mol": {"ωB97M-V": -157.2, "PBE0-D3(BJ)": -135.1, "r²SCAN-D4": -154.5, "LC-ωPBE-D3(BJ)": -149.2, "ωB97M-V in C-PCM": -186.7}, "energy_without_thermal_terms_by_ωB97M-V_kJ_per_mol": -241.3, "centre": "Sc6", "centre's_charge": 1.4, "centre's_neighbours": [{"atoms": "Sc6–O5", "group": "OH₂(Sc), which leaves", "length_ang": 2.345, "bond_order": 0.21, "charge": -0.71, "hydrogen_bonds_accepted": 0}, {"atoms": "Sc6–O7", "group": "OH", "length_ang": 2.013, "bond_order": 0.64, "charge": -0.86, "hydrogen_bonds_accepted": 1, "angle_from_the_leaving_atom": 84}, {"atoms": "Sc6–O8", "group": "OH₂", "length_ang": 2.28, "bond_order": 0.27, "charge": -0.71, "hydrogen_bonds_accepted": 0, "angle_from_the_leaving_atom": 79}, {"atoms": "Sc6–O9", "group": "OH", "length_ang": 2.024, "bond_order": 0.6, "charge": -0.86, "hydrogen_bonds_accepted": 1, "angle_from_the_leaving_atom": 90}, {"atoms": "Sc6–F10", "group": "F", "length_ang": 1.93, "bond_order": 0.67, "charge": -0.61, "hydrogen_bonds_accepted": 0, "angle_from_the_leaving_atom": 167}, {"atoms": "Sc6–O11", "group": "OH₂", "length_ang": 2.254, "bond_order": 0.29, "charge": -0.74, "hydrogen_bonds_accepted": 0, "angle_from_the_leaving_atom": 80}], "other_changing_bonds": [{"atoms": "O4–H18", "length_ang": 1.165, "bond_order": 0.46}, {"atoms": "O5–H24", "length_ang": 1.043, "bond_order": 0.61}, {"atoms": "O13–H18", "length_ang": 1.264, "bond_order": 0.38}, {"atoms": "O13–H24", "length_ang": 1.489, "bond_order": 0.21}]}, {"point": "intermediate 2", "what": "an intermediate with the bond whole, and a new group other than water on the metal", "molecules": "Sc₂H₁₆O₁₀F⁺ + H₂O", "free_energy_at_25_C_kJ_per_mol": {"ωB97M-V": -167.1, "PBE0-D3(BJ)": -137.4, "r²SCAN-D4": -153.6, "LC-ωPBE-D3(BJ)": -153.3, "ωB97M-V in C-PCM": -196.7}, "energy_without_thermal_terms_by_ωB97M-V_kJ_per_mol": -258.8, "centre": "Sc6", "centre's_charge": 1.41, "centre's_neighbours": [{"atoms": "Sc6–O5", "group": "OH₂(Sc), which leaves", "length_ang": 2.355, "bond_order": 0.2, "charge": -0.69, "hydrogen_bonds_accepted": 0}, {"atoms": "Sc6–O7", "group": "OH", "length_ang": 2.006, "bond_order": 0.65, "charge": -0.86, "hydrogen_bonds_accepted": 1, "angle_from_the_leaving_atom": 83}, {"atoms": "Sc6–O9", "group": "OH", "length_ang": 2.021, "bond_order": 0.6, "charge": -0.86, "hydrogen_bonds_accepted": 1, "angle_from_the_leaving_atom": 90}, {"atoms": "Sc6–F10", "group": "F", "length_ang": 1.929, "bond_order": 0.67, "charge": -0.61, "hydrogen_bonds_accepted": 0, "angle_from_the_leaving_atom": 168}, {"atoms": "Sc6–O11", "group": "OH₂", "length_ang": 2.273, "bond_order": 0.28, "charge": -0.73, "hydrogen_bonds_accepted": 0, "angle_from_the_leaving_atom": 81}, {"atoms": "Sc6–O14", "group": "OH₂", "length_ang": 2.277, "bond_order": 0.27, "charge": -0.71, "hydrogen_bonds_accepted": 0, "angle_from_the_leaving_atom": 79}]}, {"point": "saddle 4", "what": "Between the two ends of its descents, Sc6–O5 breaks.", "unstable_mode_per_cm": "70i", "that_mode_mostly_changes": ["O5–Sc6"], "free_energy_at_25_C_kJ_per_mol": {"ωB97M-V": -149.7, "PBE0-D3(BJ)": -122.1, "r²SCAN-D4": -137.1, "LC-ωPBE-D3(BJ)": -136.8, "ωB97M-V in C-PCM": -177.9}, "energy_without_thermal_terms_by_ωB97M-V_kJ_per_mol": -244.0, "centre": "Sc6", "centre's_charge": 1.44, "centre's_neighbours": [{"atoms": "Sc6–O5", "group": "OH₂(Sc), which leaves", "length_ang": 2.789, "bond_order": 0.08, "charge": -0.71, "hydrogen_bonds_accepted": 0}, {"atoms": "Sc6–O7", "group": "OH", "length_ang": 2.018, "bond_order": 0.61, "charge": -0.87, "hydrogen_bonds_accepted": 1, "angle_from_the_leaving_atom": 88}, {"atoms": "Sc6–O8", "group": "OH₂", "length_ang": 2.174, "bond_order": 0.35, "charge": -0.75, "hydrogen_bonds_accepted": 0, "angle_from_the_leaving_atom": 80}, {"atoms": "Sc6–O9", "group": "OH₂", "length_ang": 2.262, "bond_order": 0.28, "charge": -0.72, "hydrogen_bonds_accepted": 0, "angle_from_the_leaving_atom": 77}, {"atoms": "Sc6–F10", "group": "F", "length_ang": 1.914, "bond_order": 0.7, "charge": -0.6, "hydrogen_bonds_accepted": 0, "angle_from_the_leaving_atom": 168}, {"atoms": "Sc6–O14", "group": "OH", "length_ang": 2.023, "bond_order": 0.6, "charge": -0.93, "hydrogen_bonds_accepted": 1, "angle_from_the_leaving_atom": 62}]}, "the products' complex"], "barrier_at_25_C_kJ_per_mol": {"ωB97M-V": 55.1, "PBE0-D3(BJ)": 49.1, "r²SCAN-D4": 51.3, "LC-ωPBE-D3(BJ)": 52.5, "ωB97M-V in C-PCM": 67.4}}, "net_reaction": {"about": "That bond's reaction with the neutral reagent, between separate molecules in the continuum with no explicit water, each at 1 mol/L but for water, which is pure. The form of [OH][Sc]([OH])(<-[OH2])[O][Sc]([OH])([OH])<-[OH2] that is used has OH(Sc) and OH(Sc)(Sc) in place of the named form's O(Sc)(Sc) and OH₂(Sc), since none was found that is clearly lower by ωB97M-V. Against eight measured equilibria, ωB97M-V's net reactions are 28 kJ/mol (109%) too favourable for the four in which HF replaces a borate's OH, and 6 (47%) off on average for the rest. Against the NBS tables (Wagman et al., J. Phys. Chem. Ref. Data 11, Suppl. 2, 1982), ωB97M-V in SMD hydrates a lone HF 14 kJ/mol (43%) too weakly, and a water 4 kJ/mol (16%) too strongly, which by itself makes the side with HF too high.", "smiles": "F + [OH][Sc]([OH])(<-[OH2])[O][Sc]([OH])([OH])<-[OH2] >> [OH][Sc]([OH])(<-[OH2])[F] + [OH][Sc]([OH])([OH])<-[OH2]", "free_energy_at_25_C_kJ_per_mol": {"ωB97M-V": -31.1, "PBE0-D3(BJ)": -24.0, "r²SCAN-D4": -28.5, "LC-ωPBE-D3(BJ)": -29.9, "CCSD(T)": -26.7, "ωB97M-V in C-PCM": -21.6}, "energy_without_thermal_terms_by_ωB97M-V_kJ_per_mol": -17.3}, "starts_in_the_search": 10359, "series": ["M(OH)₂(H₂O)–OM(OH)₂(H₂O), in which what changes is the element M", "Sc(OH)₂(H₂O)–OSc(OH)₂(H₂O) with each etchant"], "structures_ang": {"the separate cluster": ["O -1.717 0.065 -2.332", "Sc -1.413 0.875 -0.599", "O -2.883 1.906 0.095", "O 0.380 2.009 -0.676", "O -0.789 -0.572 0.709", "Sc 1.168 -1.219 0.883", "O 1.619 -1.503 2.767", "O 1.475 -2.840 -0.157", "O 2.131 0.388 0.133", "H -2.370 0.312 -3.000", "H -3.720 2.187 -0.300", "H 0.440 2.872 -0.238", "H 1.185 1.424 -0.358", "H 1.774 -2.362 3.184", "H 1.221 -3.002 -1.076", "H -1.407 -0.846 1.405", "H 2.907 0.306 -0.440"], "the reactants' complex": ["O -2.300 -1.534 -0.642", "Sc -0.122 -1.317 -1.006", "O -0.300 -2.728 -2.737", "O -1.536 2.012 1.538", "O -0.057 -0.279 0.789", "Sc 0.552 1.733 1.049", "O 1.021 1.015 3.108", "O 0.065 2.301 -0.982", "O -0.558 0.200 -2.264", "F -3.186 0.469 0.544", "O -0.050 -3.305 0.062", "O 1.890 -1.153 -1.089", "O 2.441 0.943 0.297", "O 1.166 3.484 1.598", "H -2.646 -2.328 -0.209", "H 0.090 -3.616 -2.696", "H -2.241 1.381 1.119", "H -1.912 2.905 1.558", "H 1.658 1.493 3.662", "H -0.202 1.494 -1.572", "H -1.438 0.266 -2.660", "H 0.721 2.813 -1.479", "H 1.517 4.037 2.306", "H 0.798 -3.570 0.455", "H -2.696 -0.727 -0.144", "H -0.122 -2.394 -3.632", "H -0.758 -0.551 1.398", "H 1.171 0.069 3.266", "H 3.056 1.539 -0.156", "H 2.319 0.117 -0.300", "H -0.723 -3.494 0.735", "H 2.383 -1.273 -1.912"], "saddle 1": ["O -2.304 -2.710 -0.473", "Sc -1.000 -1.345 -0.917", "O 0.198 0.184 -1.994", "O -2.466 0.293 -0.964", "O -0.453 -0.761 0.995", "Sc 1.270 0.125 1.743", "O 1.650 -0.540 3.525", "O -0.186 1.630 2.544", "O 2.380 -0.991 0.502", "F 1.023 2.041 -0.499", "O -1.278 -1.953 -3.044", "O 0.846 -2.498 -0.871", "O -1.397 2.421 0.260", "O 2.623 1.832 1.416", "H -2.918 -3.235 -1.002", "H 0.933 -0.150 -2.530", "H -2.155 1.136 -0.524", "H -3.339 0.095 -0.592", "H 2.307 -1.224 3.720", "H 0.151 2.367 3.077", "H 3.249 -0.759 0.148", "H 1.561 -1.950 -0.375", "H 2.631 2.548 2.070", "H -1.125 -1.359 -3.796", "H -1.994 -2.554 -3.304", "H 0.576 0.928 -1.426", "H -1.209 -0.709 1.600", "H 1.233 -2.784 -1.712", "H -1.742 3.311 0.094", "H -0.466 2.399 -0.108", "H 2.150 2.180 0.603", "H -0.753 2.029 1.836"], "intermediate 1": ["O -0.668 1.769 1.777", "Sc 0.955 1.498 0.307", "O 1.442 -0.298 1.533", "O 0.933 3.266 -0.500", "O -0.471 0.523 -0.810", "Sc -0.581 -1.562 -1.245", "O -0.288 -2.024 0.750", "O 2.415 2.319 1.783", "O 1.368 -1.501 -1.823", "F -1.085 -3.345 -1.854", "O -2.111 -0.480 1.869", "O 2.462 0.624 -0.990", "O -1.254 -0.873 -3.313", "O -2.795 -1.153 -0.724", "H -1.246 0.962 1.901", "H 0.818 -1.065 1.280", "H -1.988 -1.337 -3.747", "H 1.407 4.087 -0.318", "H -0.189 -2.945 1.031", "H 2.602 1.892 2.634", "H -2.505 -0.796 2.696", "H 2.096 -0.272 -1.374", "H -3.415 -1.891 -0.830", "H -1.314 0.992 -0.890", "H -1.415 -1.154 1.604", "H 2.344 -0.643 1.454", "H -2.843 -0.892 0.224", "H 2.743 1.161 -1.746", "H -1.441 0.073 -3.423", "H 1.924 -2.293 -1.833", "H -0.435 2.085 2.664", "H 2.535 3.272 1.916"], "saddle 2": ["O 2.147 1.976 2.638", "Sc 0.583 1.066 1.286", "O 0.613 -0.690 2.259", "O 0.420 3.219 0.566", "O -0.999 0.577 0.132", "Sc -0.829 -1.902 -1.396", "O -0.661 -2.339 0.758", "O -0.706 0.174 -2.330", "O 1.344 -1.489 -1.310", "F -0.655 -3.835 -1.525", "O -0.602 -2.240 -3.634", "O 2.002 0.666 -0.085", "O -0.755 1.924 2.906", "O -2.791 -1.746 -1.363", "H 1.903 2.615 3.328", "H -0.128 -1.732 1.385", "H -1.365 1.314 3.350", "H 1.189 3.803 0.669", "H -0.374 -3.247 0.938", "H -1.457 0.398 -2.899", "H 1.644 -0.624 -0.846", "H 1.878 -2.198 -0.921", "H -3.286 -0.917 -1.418", "H 2.978 2.298 2.254", "H -0.947 -1.597 -4.275", "H 1.360 -1.021 2.776", "H -1.908 0.633 0.457", "H 2.333 1.344 -0.691", "H -1.272 2.722 2.711", "H 0.098 3.363 -0.339", "H -0.875 -3.114 -3.954", "H -0.883 0.601 -1.427"], "the products' complex": ["O 0.618 1.548 3.736", "Sc 0.345 1.443 1.798", "O -1.384 0.171 1.705", "O 1.897 3.033 1.536", "O 0.015 1.902 -0.321", "Sc -0.679 -1.789 -1.636", "O -0.966 0.188 -1.914", "O -1.423 -1.879 0.245", "O 0.571 -1.856 -3.556", "F -2.205 -2.462 -2.642", "O 0.005 -3.956 -1.523", "O 1.548 -0.105 1.373", "O -1.174 3.130 2.033", "O 1.321 -1.435 -0.789", "H 0.491 2.283 4.350", "H -2.268 0.565 1.687", "H 1.907 3.621 0.764", "H 2.098 3.593 2.303", "H -1.745 0.522 -2.379", "H -1.410 -2.696 0.762", "H 0.640 -2.707 -4.018", "H 0.343 -1.205 -4.239", "H 1.434 -0.907 0.086", "H -0.257 -4.591 -2.209", "H 0.936 -4.145 -1.326", "H -1.410 -0.689 1.114", "H 0.584 2.496 -0.832", "H 2.008 -0.594 2.070", "H -1.679 3.189 2.859", "H -1.813 3.281 1.319", "H 2.041 -1.168 -1.378", "H -0.389 1.219 -0.983"], "saddle 3": ["O 1.012 1.767 3.328", "Sc 0.464 1.032 1.643", "O -0.548 -0.728 2.412", "O 1.223 2.371 0.192", "O -0.654 0.219 -0.222", "Sc -0.062 -1.842 -1.169", "O -0.518 -2.567 0.652", "O -2.286 -1.749 -1.664", "O 1.893 -1.460 -0.807", "F 0.114 -3.434 -2.247", "O 0.020 -0.533 -3.002", "O 2.210 -0.160 1.304", "O 0.163 1.871 -1.921", "O -1.417 2.212 1.750", "H 0.629 2.211 4.095", "H -0.565 -1.533 1.765", "H 2.181 2.499 0.127", "H 0.782 2.221 -0.876", "H -1.006 -3.383 0.826", "H -2.540 -1.661 -2.597", "H 2.481 -1.168 -1.518", "H 2.143 -0.719 0.418", "H -1.952 2.361 0.953", "H -0.486 0.938 -0.960", "H 0.134 0.437 -2.767", "H -0.288 -1.061 3.284", "H -1.615 0.188 -0.080", "H 2.472 -0.773 2.007", "H 0.708 -0.746 -3.651", "H -0.419 2.586 -2.215", "H -1.421 3.051 2.240", "H -2.852 -2.449 -1.302"], "intermediate 2": ["O 1.519 1.754 3.171", "Sc 0.712 1.116 1.523", "O -0.607 -0.414 2.427", "O 1.459 2.289 0.070", "O -0.594 0.269 -0.289", "Sc -0.330 -1.939 -1.066", "O -0.833 -2.401 0.820", "O -1.088 2.429 1.727", "O 1.667 -1.792 -0.789", "F -0.411 -3.638 -1.974", "O -0.112 -0.824 -3.034", "O 2.194 -0.417 1.243", "O 0.398 1.768 -2.232", "O -2.522 -1.557 -1.549", "H 1.203 2.413 3.803", "H -0.731 -1.256 1.856", "H 2.233 2.851 0.216", "H 0.927 2.097 -1.433", "H -1.373 -3.159 1.083", "H -0.958 3.387 1.643", "H 2.265 -1.614 -1.528", "H 2.031 -1.007 0.397", "H -2.791 -1.518 -2.481", "H -0.421 0.889 -1.054", "H 0.164 0.117 -2.929", "H -0.374 -0.708 3.320", "H -1.534 0.385 -0.068", "H 2.346 -1.024 1.983", "H 0.497 -1.216 -3.680", "H -0.096 2.528 -2.573", "H -3.183 -2.113 -1.106", "H -1.658 2.305 2.504"], "saddle 4": ["O 1.360 1.623 3.196", "Sc 0.551 0.833 1.610", "O 0.430 -1.224 2.271", "O 0.264 2.791 0.564", "O -0.805 0.148 -0.004", "Sc -0.068 -2.156 -1.391", "O 0.647 -2.881 0.351", "O 1.763 -1.000 -1.582", "O -0.653 -0.741 -3.056", "F 0.101 -3.654 -2.571", "O -1.453 1.193 2.604", "O 2.146 0.444 0.461", "O -0.414 1.947 -2.119", "O -1.974 -2.018 -0.728", "H 0.984 1.996 4.004", "H 0.512 -1.933 1.522", "H 0.448 2.150 -2.519", "H 0.000 2.715 -0.378", "H 1.533 -3.270 0.374", "H 1.881 -0.456 -2.376", "H -1.520 -0.889 -3.467", "H -0.616 0.219 -2.844", "H -2.303 -2.675 -0.097", "H -0.906 0.750 -0.766", "H -1.523 1.202 3.571", "H -0.298 -1.497 2.849", "H -1.490 -0.581 -0.087", "H 3.062 0.647 0.698", "H -1.046 2.536 -2.561", "H -0.343 3.434 0.964", "H -2.248 0.743 2.277", "H 1.981 -0.396 -0.770"]}, "run_times": ["search by a learned potential (OrbMol-v2) plus a model of solvation (32 atoms): 898 s on 32 vCPUs (AMD EPYC).", "convergence of saddles, with the descents to their ends, by B3LYP-D4 in C-PCM water, in PySCF, 8 runs (32 atoms): 576 to 1,565 s each on 16 vCPUs (AMD EPYC, Intel Xeon).", "relaxation of the lowest candidates by B3LYP-D4 in C-PCM water, in PySCF, 8 runs (32 atoms): 91 to 1,067 s each on 16 vCPUs (AMD EPYC, Intel Xeon).", "search by a learned potential (OrbMol-v2) plus a model of solvation, 7 runs (15 to 32 atoms): 74 to 2,139 s each on 16 vCPUs (AMD EPYC, Intel Xeon).", "vibrations by B3LYP-D4 in C-PCM water, in PySCF, 8 runs (32 atoms): 1,037 to 2,119 s each on 32 vCPUs (AMD EPYC, Intel Xeon).", "def2-TZVPD single points in PySCF, in four functionals in SMD water, and in ωB97M-V also in C-PCM and a vacuum, 15 runs (32 atoms): 982 to 2,034 s each on 8 vCPUs (AMD EPYC, Intel Xeon).", "relaxation of the lowest candidates by B3LYP-D4 in C-PCM water, in PySCF, 2 runs (17 atoms): 308 to 338 s each on 8 vCPUs (AMD EPYC).", "vibrations by B3LYP-D4 in C-PCM water, in PySCF, 2 runs (17 atoms): 398 to 406 s each on 16 vCPUs (AMD EPYC).", "def2-TZVPD single points in PySCF, in four functionals in SMD water, and in ωB97M-V also in C-PCM and a vacuum, 6 runs (2 to 17 atoms): 11 to 538 s each on 4 vCPUs (AMD EPYC).", "relaxation of the lowest candidates by B3LYP-D4 in C-PCM water, in PySCF, 8 runs (2 to 15 atoms): 12 to 165 s each on 4 vCPUs (AMD EPYC, Intel Xeon).", "vibrations by B3LYP-D4 in C-PCM water, in PySCF, 4 runs (2 to 15 atoms): 7 to 311 s each on 4 vCPUs (AMD EPYC).", "search by a learned potential (OrbMol-v2) plus a model of solvation, 3 runs (2 to 10 atoms): 11 to 259 s each on 4 vCPUs (AMD EPYC)."]}